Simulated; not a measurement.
{"formula": "NaUO2Br2", "space_group": "Amm2", "property": "magnetic ground state among collinear orders", "method": {"name": "r²SCAN+U (U = 1 eV on uranium)", "program": "dft", "known_error": "On oxides and halides of Ce and uranium we have tested it on only two measured magnets, which are too few to give its error."}, "notes": ["The moments are spins alone, and a site's is that within a sphere whose radius is about 0.4 of its atom's shortest bond.", "The values with spin–orbit coupling rest on a further run, with no atom moved and the spins started along c. All the others leave it out. A small change in an actinide's spin doesn't show that the coupling matters little.", "The moments on uranium are the spins alone, without the orbital moment, which opposes the spin and is usually as large or larger. The real moments on uranium, and their order, may be quite different, or they may vanish.", "In our tests on UO₂, CeO₂ and CeF₃, the gap in r²SCAN+U was about 1 to 3 eV too narrow (against the measured gaps in Chen and Kaltsoyannis, J. Phys. Chem. C 126, 11426, 2022; Lukens et al., Chemical Science, 2023; and Itoh et al., Journal of Luminescence, 2009).", "With spin–orbit coupling a gap in r²SCAN+U is usually too narrow, so it needn't be nearer the real one than the gap without."], "caution": "Some of these results are doubtful; see the notes after them.", "structure": {"cell": {"a": 4.13, "b": 4.141, "c": 17.986}, "sites": [["Na", "2a", 0, 0, 0], ["U", "2b", 0.5, 0, 0.2733], ["O", "2a", 0, 0, 0.2768], ["O", "2b", 0.5, 0, 0.7774], ["Br", "2b", 0.5, 0, 0.1154], ["Br", "2b", 0.5, 0, 0.4368]], "relaxed_in": "r²SCAN+U (U = 1 eV on uranium)", "starting_structure": "a calculated one, made by putting other elements into a structure from the Materials Project or the Crystallography Open Database and relaxing it with the learned potential PET-OMat"}, "values": {"magnetic_order": "antiferromagnetic", "kind_of_order_is_decided_in_this_method": true, "net_moment_μB_per_formula_unit": 0.0, "site_moments_μB": {"U": [0.92, -0.92]}, "with_spin_orbit": {"sizes_of_spin_moments_μB": {"U": 0.84}}, "without_it_on_the_same_k_points": {"sizes_of_spin_moments_μB": {"U": 0.92}}, "list_of_orders": [{"order": "the ground state's order (spins opposed in all of the U–U pairs at 4.14 Å and half at 9.23 Å)", "energy_meV_per_magnetic_atom": -17.3}, {"order": "spins opposed in half of the U–U pairs at 4.14 Å and all at 9.23 Å", "energy_meV_per_magnetic_atom": -8.7}, {"order": "spins opposed in half of the U–U pairs at 4.14 Å and none at 9.23 Å", "energy_meV_per_magnetic_atom": -8.7}, {"order": "spins opposed in half of the U–U pairs at 4.14 Å and half at 9.23 Å", "energy_meV_per_magnetic_atom": -8.5}, {"order": "parallel spins", "energy_meV_per_magnetic_atom": 0}]}, "ground_state": {"method": "r²SCAN+U", "program": "dft", "energy_above_hull_meV_per_atom": 43}, "notes_on_the_results": {"notes": ["By their coarse meshes of k-points, the list's energies can be several meV off.", "Spins are opposed in all of the U–U pairs at 4.14 Å and in none at 5.85 Å. The spins form alternating (111) layers, 2.9 Å apart. The pairs that O bridges at over 140° are U–O–U at 4.14 Å (176 to 177°), all opposed.", "This is the lowest state found from seven collinear starts. The list's distances and energies, per U, are from rougher runs with fewer k-points, on the structure relaxed from parallel spins. With the full k-points, and relaxed only where that promised a gain, this state lies 17.4 meV per U below parallel spins. Relaxing this order promised next to no gain, so its structure is the one to which the parallel start relaxed. The list leaves out further states, from −0.1 up.", "The electrons with a U may settle in several states, and this is the lowest that a search found in this cell."]}}